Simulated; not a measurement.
{"film": "amorphous In–Sn–Zn oxide (In:Sn:Zn = 3:1:2)", "defect": "one added H", "series": "Added H atoms in amorphous In–Sn–Zn oxide (In:Sn:Zn = 3:1:2), from site to site", "method": "Plane-wave PAW DFT in our DFT code, at the one k-point (¼, ¼, ¼) and at the film's own fixed lattice. r²SCAN found the structures, with the middle of a smooth cutoff at 330 eV in the searches and then at 540 eV. HSE06, DD-PBE0 and HISS are single points at those structures, at 510 eV. DD-PBE0 has 1/ε∞ = 0.251 of exact exchange, by the film's calculated ε∞, and HISS is a double range-separated hybrid. An even number of electrons was relaxed without spin, and then tested for a lower magnetic state in r²SCAN, but in the hybrids only at saddles with a narrow gap. \"HSE06, relaxed\" is no single point, but has each structure converged again in HSE06. At each charge DFT relaxed starting structures about the site, and for a full shell that stayed there a learned potential proposed more. The lowest form at the site was taken, which needn't be the lowest in the cell. Where hops were searched, it then settled, step by step, into any lower minimum that it reaches with its electrons kept, either over less than 0.2 eV or, if that minimum is no hop away, by a way no higher than its lowest hop. Values are for the settled form unless they say otherwise. H was searched throughout one sphere, of radius 3.5 Å about an O, so its forms lie at different places. At +1 it's a hydroxyl. At −1 it was searched as H⁻ on metal, and separately as a hydroxyl beside two electrons that metals trap within 4.2 Å of the H, and a level takes the lower of those in each method unless it says otherwise. That second search mostly began by drawing two metals together as the O between them made way, or by making room for a lone pair on any Sn, Sb or Ge. It had no learned potential, hops or settling, so how fast its form arises is unknown, and charge 0 wasn't started from it. A hop moves an O or H by over 1.5 Å to another site, or changes what an H is bonded to. It keeps any trapped electrons at every minimum and saddle on its way, and in r²SCAN has a barrier back of at least 0.15 eV. Its barrier is r²SCAN's highest saddle over the start, with no zero-point energy or correction for images. Where it has several, those within 0.1 eV of that one were tested too, and some lower ones, as where its prefactor is large. Its rate adds the waiting time over any of them that lengthens the wait by a quarter or more in some method. An untested one may still be the slowest. A rate is along that one way, and counts no time in any minimum but the start. A hop's end may fall further. A single hop may be undone, so these aren't the activation energies of diffusion. Climbing-image nudged elastic bands (NEBs) ran towards the likeliest neighbouring minima. A saddle was sought at each hump, and any that converged was relaxed down both sides, until saddles, or NEBs with no hump, joined the two ends, or a few rounds had run. The lowest hops found are given, with each sort of end in turn. Rates are from harmonic transition-state theory with quantum modes and no thermal expansion, times Skodje and Truhlar's tunnelling factor for a parabolic barrier. A prefactor is one saddle's rate divided by exp(−barrier/kT), so it includes the zero-point energy, which the barrier leaves out. Every method's rate has r²SCAN's prefactor, in which any other mode within 15 cm⁻¹ of zero counts as 15. The modes are the whole cell's, at the lower cutoff. Structures and charges are r²SCAN's. A metal counts as bonded to O and to H within 2.65 and 2.45 Å for In, 2.6 and 2.35 Å for Sn and 2.5 and 2.25 Å for Zn. A bond to O is broken or made if it passes that by 0.15 Å on both sides. Coordinates are in Å from the O, the vacant site, the H or the middle of two H.", "film's_making": "The film is modelled by 6 cubic and periodic cells of 145 atoms, with no surface and no hydrogen of their own. They're fully oxidised (In at +3, Sn at +4, Zn at +2), so no cation dopes them, and they have no carriers. A learned potential cooled each from a melt, at 30 K/ps from 1,900 to 700 K, at no pressure. Its cations began mixed at random, and cells so small can't show whether they would separate. r²SCAN relaxed the cells to zero pressure, though a cube keeps a shear stress, mostly of 1 to 2 GPa, and aged them: it put a vacancy (neutral, and +2) or a proton at each O, or a hydride beside each metal atom, relaxed, undid that and relaxed again, and kept forms that were over 0.04 eV lower with no O–O or metal–metal bond. A wider search can still find lower ones. A sputtered or ALD film isn't made so, and its structure may differ.", "known_errors": "A random sample of defects was repeated, across some tens of amorphous oxides of In or Sn with various other cations. At the same structures, 55 r²SCAN barriers differed in VASP by 0.04 eV (root mean square; 5% of their mean). Against the RPA at the same structures, 227 barriers differed by 14% of their mean in r²SCAN, 8% in HSE06, 7% in DD-PBE0 and 18% in HISS (root mean squares). On average r²SCAN's were 7% lower, and HISS's 7% higher. The following tests are of the same methods in amorphous In–Ga–Zn oxides, and not in this film. At 34 sites r²SCAN's search was repeated with twice the effort and another seed. Of their 50 lowest barriers, 37 stayed within 0.05 eV. The rest moved by a median of 24%, and three several-fold, mostly as the defect began in another form. At the full cutoff and with opposite finite differences, 12 hops' r²SCAN prefactors moved by 0.08 of a decade (root mean square; 20%), but the harmonic approximation itself wasn't tested. Converged again in cells eight times as large, in r²SCAN at the lower cutoff, 61 barriers moved by 0.10 eV (root mean square; 12% of their mean), and most where the defect rearranges the film widely. Nine more had saddles whose filled level lay over r²SCAN's conduction edge or within 0.3 eV of it, and at least four of those ionised. Even with their electrons kept at the defect, the nine fell by 25% on average (17% in HSE06 at those structures), and two by over 75%. ", "lab_check": "Nothing that this method gives for defects in this film has been checked against measurements. Against six measured amorphous oxides with Sn or Mg, HSE06's gaps were on average 31% too narrow, and HISS's and DD-PBE0's 12 and 15% off (root mean squares). What follows is of the same method in oxides of In, Ga and Zn alone. We found no measurement of single hops in a film, or of H⁻'s, so only H⁺'s long-range diffusion was tested. For H⁺ in crystalline In₂O₃, HSE06's diffusivity at 450 °C was 6 times the measured one, within our bar of 30 times, but its activation energy was 44% (0.21 eV) too high, which misses our bar of 25%. In amorphous InGaZnO₄, HSE06's diffusivity (a geometric mean of eight cells) was off from four measured ones by a factor of 12 (from the logarithms' root mean square), within the bar of 30, being about 12 times too low at 100 °C and 19 times too high at 400. Its activation energy was 54% (0.44 eV) over the slope through those four, which misses the bar of 25%, and the other methods' were 46 to 68% over. The search was widened after the first comparison, in which HSE06 had a factor of 14 and 61%. In crystalline ZnO, where we set no bar as measured slopes disagree, HSE06's diffusivity at 300 °C was about 85 times two measured ones, which traps may lower. Models of films' anneals and transistors' drift that were built on like calculations have missed their tests against measurements.", "cell": {"atoms": "In30 Sn10 Zn20 O85", "side_Å": 12.25, "film's_density_g/cm³": 6.55}, "site": "cell 4, site 62, an O that was chosen at random, apart from its cell's others", "charges": [{"charge": "+1", "start": {"hydrogen_is": "a hydroxyl", "hydrogen": [{"nearest_O_Å": 0.993, "next_O_Å": 1.62, "between_those_O_Å": 2.61, "nearest_O's_metals": "Sn at 2.10 Å (6 O), In at 2.18 Å (6 O), Zn at 2.28 Å (5 O)", "Bader_charge_e": 0.6}]}, "search": "16 relaxations at neighbouring places, 17 NEBs and 22 saddles", "hops": [{"hop": "the proton moves to another O", "saddles_on_the_way": 1, "H_moves_Å": [1.45], "film's_change": {"furthest_move": "O by 0.96 Å", "move_over_0.5_Å": "1 O and 1 In", "bonds_broken": "1 Zn–O", "bonds_made": "1 In–O"}, "saddle": {"its_unstable_mode_moves_most": "H", "hydrogen": [{"nearest_O_Å": 1.129, "between_those_O_Å": 2.4, "nearest_O's_metals": "Sn at 2.08 Å (6 O), Zn at 2.23 Å (5 O), In at 2.23 Å (7 O)", "Bader_charge_e": 0.61}], "atoms_within_3.5_Å_of_the_moving_H_xyz": "H 0.00 0.00 0.00; O 0.24 -0.35 1.05; O -0.28 -0.05 -1.28; In -1.54 -1.52 0.38; In 1.47 1.05 -1.52; O 0.27 2.48 0.18; O -2.48 0.53 0.14; Zn 2.44 -0.28 1.37; O 0.02 -2.83 -0.63; In -1.66 2.33 0.92; O 2.78 1.16 0.10; In -2.04 0.82 -2.08; Sn 0.03 0.09 3.07; O -1.45 -1.33 2.73; O 1.85 1.01 2.79", "imaginary_wavenumber_cm⁻¹": 600}, "end": {"hydrogen_is": "a hydroxyl", "hydrogen": [{"nearest_O_Å": 0.997, "next_O_Å": 1.61, "between_those_O_Å": 2.56, "nearest_O's_metals": "In at 2.11 Å (6 O), In at 2.14 Å (6 O)", "Bader_charge_e": 0.6}]}, "end_over_the_start_eV": {"r²SCAN": 0.3, "HSE06": 0.29, "DD-PBE0": 0.29, "HISS": 0.29, "HSE06, relaxed": 0.28}, "barrier_eV": {"HSE06": 0.54, "DD-PBE0": 0.54, "HISS": 0.58, "HSE06, relaxed": 0.53}, "barrier's_range_across_methods": {"eV": 0.07, "percent_of_their_mean": 14}, "zero-point_change_eV": -0.12, "rates": {"100 °C": {"prefactor_THz": 730.0, "log10_of_the_rate_per_second": {"r²SCAN": 8.0, "HSE06": 7.6, "DD-PBE0": 7.5, "HISS": 7.0, "HSE06, relaxed": 7.6}, "range_in_decades": 1.0, "H's_rate_over_D's": 3.5}, "250 °C": {"prefactor_THz": 270.0, "log10_of_the_rate_per_second": {"r²SCAN": 9.5, "HSE06": 9.2, "DD-PBE0": 9.2, "HISS": 8.8, "HSE06, relaxed": 9.3}, "range_in_decades": 0.7, "H's_rate_over_D's": 2.4}, "400 °C": {"prefactor_THz": 160.0, "log10_of_the_rate_per_second": {"r²SCAN": 10.4, "HSE06": 10.2, "DD-PBE0": 10.2, "HISS": 9.8, "HSE06, relaxed": 10.2}, "range_in_decades": 0.5, "H's_rate_over_D's": 2.0}}}, {"hop": "the proton moves to another O", "saddles_on_the_way": 3, "H_moves_Å": [2.73], "film's_change": {"furthest_move": "Zn by 1.21 Å", "move_over_0.5_Å": "1 Zn and 1 O", "bonds_broken": "1 In–O and 2 Zn–O", "bonds_made": "2 Zn–O"}, "saddle": {"its_unstable_mode_moves_most": "H", "hydrogen": [{"nearest_O_Å": 1.186, "next_O_Å": 1.28, "between_those_O_Å": 2.43, "nearest_O's_metals": "Zn at 2.05 Å (4 O), In at 2.16 Å (4 O), In at 2.33 Å (6 O), Zn at 2.35 Å (4 O)", "Bader_charge_e": 0.6}], "imaginary_wavenumber_cm⁻¹": 949}, "end": {"hydrogen_is": "a hydroxyl", "hydrogen": [{"nearest_O_Å": 0.989, "next_O_Å": 1.82, "between_those_O_Å": 2.66, "nearest_O's_metals": "Zn at 2.06 Å (4 O), In at 2.15 Å (4 O), In at 2.37 Å (6 O)", "Bader_charge_e": 0.6}]}, "end_over_the_start_eV": {"r²SCAN": 0.4, "HSE06": 0.37, "DD-PBE0": 0.37, "HISS": 0.31, "HSE06, relaxed": 0.36}, "barrier_eV": {"HSE06": 0.77, "DD-PBE0": 0.77, "HISS": 0.83, "HSE06, relaxed": 0.76}, "barrier's_range_across_methods": {"eV": 0.1, "percent_of_their_mean": 13}, "zero-point_change_eV": -0.13, "other_saddles_that_slow_it": [{"over_r²SCAN's_highest_eV": {"r²SCAN": -0.08, "HSE06": -0.11, "DD-PBE0": -0.11, "HISS": -0.16}, "imaginary_wavenumber_cm⁻¹": 79, "zero-point_change_eV": -0.01, "prefactor_THz": {"100 °C": 18.0, "250 °C": 19.0, "400 °C": 19.0}}], "rates": {"100 °C": {"prefactor_THz": 1000.0, "log10_of_the_rate_per_second": {"r²SCAN": 4.5, "HSE06": 4.2, "DD-PBE0": 4.2, "HISS": 3.7, "HSE06, relaxed": 4.3}, "range_in_decades": 0.7, "H's_rate_over_D's": 1.3}, "250 °C": {"prefactor_THz": 410.0, "log10_of_the_rate_per_second": {"r²SCAN": 7.0, "HSE06": 6.7, "DD-PBE0": 6.7, "HISS": 6.5, "HSE06, relaxed": 6.8}, "range_in_decades": 0.5, "H's_rate_over_D's": 1.3}, "400 °C": {"prefactor_THz": 250.0, "log10_of_the_rate_per_second": {"r²SCAN": 8.3, "HSE06": 8.2, "DD-PBE0": 8.2, "HISS": 8.0, "HSE06, relaxed": 8.2}, "range_in_decades": 0.4, "H's_rate_over_D's": 1.2}}, "notes": ["Its rates, and H's over D's (in r²SCAN), count the other saddle given too, while the barrier and the prefactor beside them are those of r²SCAN's highest alone. A height over it is from single points at both saddles, as the search left them, with spin tested only at a narrow gap. Relaxed HSE06 takes HSE06's."]}, {"hop": "the proton moves to another O", "saddles_on_the_way": 2, "H_moves_Å": [3.47], "film's_change": {"furthest_move": "In by 0.87 Å", "move_over_0.5_Å": "3 In and 3 O", "bonds_broken": "3 In–O, 1 Sn–O and 1 Zn–O", "bonds_made": "2 In–O"}, "saddle": {"its_unstable_mode_moves_most": "H", "hydrogen": [{"nearest_O_Å": 1.191, "next_O_Å": 1.23, "between_those_O_Å": 2.31, "nearest_O's_metals": "Sn at 2.03 Å (5 O), In at 2.15 Å (5 O), In at 2.26 Å (5 O)", "Bader_charge_e": 0.59}], "imaginary_wavenumber_cm⁻¹": 999}, "end": {"hydrogen_is": "a hydroxyl", "hydrogen": [{"nearest_O_Å": 1.04, "next_O_Å": 1.4, "between_those_O_Å": 2.44, "nearest_O's_metals": "Zn at 1.97 Å (4 O), Sn at 2.17 Å (5 O), In at 2.36 Å (6 O)", "Bader_charge_e": 0.64}]}, "end_over_the_start_eV": {"r²SCAN": -0.22, "HSE06": -0.31, "DD-PBE0": -0.31, "HISS": -0.43, "HSE06, relaxed": -0.31}, "barrier_eV": {"HSE06": 0.85, "DD-PBE0": 0.85, "HISS": 0.82, "HSE06, relaxed": 0.84}, "barrier's_range_across_methods": {"eV": 0.06, "percent_of_their_mean": 8}, "zero-point_change_eV": -0.11, "other_saddles_that_slow_it": [{"over_r²SCAN's_highest_eV": {"r²SCAN": -0.13, "HSE06": -0.2, "DD-PBE0": -0.21, "HISS": -0.3}, "imaginary_wavenumber_cm⁻¹": 136, "zero-point_change_eV": 0.01, "prefactor_THz": {"100 °C": 21.0, "250 °C": 26.0, "400 °C": 29.0}}], "rates": {"100 °C": {"prefactor_THz": 970.0, "log10_of_the_rate_per_second": {"r²SCAN": 2.8, "HSE06": 3.5, "DD-PBE0": 3.5, "HISS": 3.9, "HSE06, relaxed": 3.6}, "range_in_decades": 1.1, "H's_rate_over_D's": 2.1}, "250 °C": {"prefactor_THz": 410.0, "log10_of_the_rate_per_second": {"r²SCAN": 5.8, "HSE06": 6.4, "DD-PBE0": 6.4, "HISS": 6.7, "HSE06, relaxed": 6.4}, "range_in_decades": 0.9, "H's_rate_over_D's": 1.7}, "400 °C": {"prefactor_THz": 260.0, "log10_of_the_rate_per_second": {"r²SCAN": 7.5, "HSE06": 8.0, "DD-PBE0": 8.0, "HISS": 8.3, "HSE06, relaxed": 8.0}, "range_in_decades": 0.8, "H's_rate_over_D's": 1.5}}, "notes": ["Its rates, and H's over D's (in r²SCAN), count the other saddle given too, while the barrier and the prefactor beside them are those of r²SCAN's highest alone. A height over it is from single points at both saddles, as the search left them, with spin tested only at a narrow gap. Relaxed HSE06 takes HSE06's."]}]}, {"charge": "−1", "start": {"hydrogen_is": "H on metal", "hydrogen": [{"nearest_O_Å": 2.415, "its_metals": "Sn at 1.74 Å (5 O), In at 2.10 Å (4 O)", "Bader_charge_e": -0.43}]}, "search": "40 relaxations at neighbouring places, 14 NEBs and 22 saddles", "ionising": "It can give electrons to the conduction band, as it becomes a hydroxyl. In r²SCAN the lowest such way found has its top 0.55 eV over the start. That is only an upper bound, and has no rate, since the band lies well over its true edge at this k-point.", "hops": [{"hop": "H moves among the metals", "saddles_on_the_way": 2, "H_moves_Å": [1.94], "film's_change": {"furthest_move": "O by 1.69 Å", "move_over_0.5_Å": "4 O and 2 Zn", "bonds_broken": "2 Sn–O and 3 Zn–O", "bonds_made": "1 In–O and 3 Zn–O"}, "saddle": {"its_unstable_mode_moves_most": "O", "hydrogen": [{"nearest_O_Å": 2.261, "its_metals": "Sn at 1.66 Å (4 O), In at 2.27 Å (4 O)", "Bader_charge_e": -0.28}], "moving_O's_metals": "In at 2.04 Å (5 O), In at 2.12 Å (6 O), Zn at 2.15 Å (5 O)", "imaginary_wavenumber_cm⁻¹": 133}, "end": {"hydrogen_is": "H on metal", "hydrogen": [{"nearest_O_Å": 2.149, "its_metals": "Sn at 1.70 Å (4 O)", "Bader_charge_e": -0.26}]}, "end_over_the_start_eV": {"r²SCAN": -0.04, "HSE06": -0.15, "DD-PBE0": -0.15, "HISS": -0.26, "HSE06, relaxed": -0.16}, "barrier_eV": {"HSE06": 0.32, "DD-PBE0": 0.32, "HISS": 0.32, "HSE06, relaxed": 0.33}, "barrier's_range_across_methods": {"eV": 0.08, "percent_of_their_mean": 24}, "zero-point_change_eV": 0.0, "rates": {"100 °C": {"prefactor_THz": 0.81, "log10_of_the_rate_per_second": {"r²SCAN": 6.5, "HSE06": 7.6, "DD-PBE0": 7.6, "HISS": 7.6, "HSE06, relaxed": 7.5}, "range_in_decades": 1.1, "H's_rate_over_D's": 1.0}, "250 °C": {"prefactor_THz": 0.82, "log10_of_the_rate_per_second": {"r²SCAN": 8.1, "HSE06": 8.8, "DD-PBE0": 8.8, "HISS": 8.8, "HSE06, relaxed": 8.8}, "range_in_decades": 0.8, "H's_rate_over_D's": 1.0}, "400 °C": {"prefactor_THz": 0.84, "log10_of_the_rate_per_second": {"r²SCAN": 8.9, "HSE06": 9.5, "DD-PBE0": 9.5, "HISS": 9.5, "HSE06, relaxed": 9.5}, "range_in_decades": 0.6, "H's_rate_over_D's": 1.0}}}, {"hop": "from H on metal to a hydroxyl", "saddles_on_the_way": 1, "H_moves_Å": [1.7], "film's_change": {"furthest_move": "Zn by 0.64 Å", "move_over_0.5_Å": "1 Zn", "bonds_broken": "1 Sn–O and 1 Zn–O", "bonds_made": "1 In–O and 1 Zn–O"}, "saddle": {"its_unstable_mode_moves_most": "H", "hydrogen": [{"nearest_O_Å": 1.488, "its_metals": "Sn at 1.77 Å (4 O)", "Bader_charge_e": -0.02}], "atoms_within_3.5_Å_of_the_moving_H_xyz": "H 0.00 0.00 0.00; O -0.42 -1.37 0.39; Sn -1.11 0.57 -1.25; O 0.08 -0.99 -2.26; In 1.10 -1.26 1.84; O 0.46 0.68 2.38; O -2.35 0.87 0.65; O 2.73 0.29 -0.02; In 1.91 2.22 0.05; O 0.08 2.91 0.53; Zn -1.17 2.05 1.80; In -2.48 -1.35 0.97; In 0.52 -2.75 -1.10; In 2.16 -0.13 -2.19; O -2.64 -0.71 -1.53; O 2.02 -2.61 0.39; O -0.98 2.22 -2.41", "imaginary_wavenumber_cm⁻¹": 1263}, "end": {"hydrogen_is": "a hydroxyl", "hydrogen": [{"nearest_O_Å": 0.982, "next_O_Å": 2.47, "between_those_O_Å": 2.75, "nearest_O's_metals": "In at 2.16 Å (5 O), In at 2.19 Å (6 O), In at 2.34 Å (6 O)", "Bader_charge_e": 0.48}], "trapped_electrons": {"of_the_highest_filled_level": "Sn with 4 O has 20% (and gains 0.81 e)"}}, "end_over_the_start_eV": {"r²SCAN": 0.38, "HSE06": 0.33, "DD-PBE0": 0.36, "HISS": 0.64, "HSE06, relaxed": 0.22}, "barrier's_range_across_methods": {"eV": 0.28, "percent_of_their_mean": 21}, "zero-point_change_eV": -0.07, "rates": {"100 °C": {"prefactor_THz": 190.0, "log10_of_the_rate_per_second": {"HSE06": -3.4, "DD-PBE0": -3.6, "HISS": -6.6, "HSE06, relaxed": -3.1}, "range_in_decades": 3.5, "H's_rate_over_D's": 3.7}, "250 °C": {"prefactor_THz": 67.0, "log10_of_the_rate_per_second": {"HSE06": 1.2, "DD-PBE0": 1.1, "HISS": -1.1, "HSE06, relaxed": 1.4}, "range_in_decades": 2.5, "H's_rate_over_D's": 2.1}, "400 °C": {"prefactor_THz": 46.0, "log10_of_the_rate_per_second": {"HSE06": 3.9, "DD-PBE0": 3.7, "HISS": 2.1, "HSE06, relaxed": 4.0}, "range_in_decades": 1.9, "H's_rate_over_D's": 1.8}}, "notes": ["At the saddle, in r²SCAN, the highest filled level lies over the conduction edge or within 0.3 eV of it, so in a larger cell the band may take its electrons.", "At the end, in r²SCAN, HSE06 and relaxed HSE06, the highest filled level lies over the conduction edge or within 0.3 eV of it, so in a larger cell the band may take its electrons."]}]}], "note_on_the_runs": "A run of rough relaxations has up to four, with the time of all and the steps of the longest.", "run_times": ["rough r²SCAN relaxations of a search, in our DFT code, 15 runs (146 atoms): 141 to 1,553 s each on 4 vCPUs (AMD EPYC, Intel Xeon).", "rough r²SCAN bands, with their saddles and descents, in our DFT code, 31 runs (146 atoms): 392 to 4,481 s each on 4 vCPUs (AMD EPYC, Intel Xeon).", "r²SCAN saddle search and single point, in our DFT code, 6 runs (146 atoms): 146 to 707 s each on 8 vCPUs (AMD EPYC, Intel Xeon).", "single points in HSE06, DD-PBE0, HISS, with the search for lower states, in our DFT code, 10 runs (146 atoms): 35 to 84 s each on one H100.", "HSE06 saddle search and single point, in our DFT code, 5 runs (146 atoms): 25 to 32 s each on one H100.", "r²SCAN relaxation and single point, in our DFT code, 5 runs (146 atoms): 171 to 460 s each on 8 vCPUs (AMD EPYC, Intel Xeon).", "HSE06 relaxation and single point, in our DFT code, 5 runs (146 atoms): 20 to 23 s each on one H100.", "the whole cell's rough r²SCAN force constants, by finite differences, in our DFT code, 10 runs (146 atoms): 133 to 237 s each on one H100.", "single points in r²SCAN, HSE06, DD-PBE0, HISS, with the search for lower states, in our DFT code, 5 runs (146 atoms): 37 to 81 s each on one H100."]}